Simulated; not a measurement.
{"formula": "Mg2V3O8", "space_group": "C2/m", "property": "lattice thermal conductivity", "of": {"temperature_K": 600}, "method": {"name": "the phonons' Boltzmann equation with three-phonon, four-phonon and isotope scattering but none by spins, and wave-like tunnelling between branches, on forces from r²SCAN+U", "program": "The DFT code, phono3py 4.13 and FourPhonon 1.3, with our own scripts for the force constants", "known_error": "In our test of r²SCAN near 300 K on 7 crystals with such strongly damped phonons, it was typically a factor of 1.4 from the measured value, and mostly too low. None of those was a metal or a magnet, or held hydrogen."}, "notes": ["The crystal is taken as perfectly ordered, and any mixing of its elements on one kind of site, as in a solid solution, would usually lower the conductivity, and greatly if their masses differ widely.", "The conductivity is a mean over directions, for the perfect lattice as it is at 0 K, whether or not that survives to this temperature.", "The force constants were fitted to the forces in 54 randomly displaced supercells, with Born charges found by perturbation theory with PBEsol+U, on the crystal as relaxed in that, with a U of 2.4 eV on V.", "The strongest bonds set the cubic forces' share, which says little of a loosely held atom.", "The carriers' medians are weighted by the heat that each mode carries, and that of the free path needn't be the product of the other two. These medians follow whichever modes still carry the heat, so more scattering can raise them.", "Branches are counted from the lowest at each wavevector.", "The phonons' mesh has 630 wavevectors, and a listed mode's share of the heat is that of all its equivalent wavevectors together. The modes nearest Γ also stand for the longer waves that the mesh misses, so their shares, and those of the lowest frequencies, depend on the mesh.", "Tunnelling between branches is in the conductivity, and is left out of the shares of the heat and of the medians.", "The grains' walls are taken to scatter every phonon. The values by axis within one grain have the bulk crystal's tunnelling.", "An element's sites are numbered in the order in which the structure lists them.", "The heat capacity and the diffusivity too are the vibrations' alone.", "Wavevectors q are in the reciprocal axes of the conventional cell.", "The remaining notes are on the crystal's structure and ground state.", "r²SCAN+U can choose the wrong magnetic order, or give one to a crystal that really has none.", "A U can give moments to a compound with one d electron that really has none, as it does the metal SrVO₃, and VO₂, whose ions really pair."], "caution": "Some of these results are doubtful; see the notes after them.", "structure": {"cell": {"a": 10.41, "b": 5.891, "c": 4.78, "beta": 111.38}, "sites": [["Mg", "4i", 0.2724, 0, 0.8414], ["V", "2a", 0, 0, 0], ["V", "4h", 0, 0.2765, 0.5], ["O", "4i", 0.1053, 0, 0.4023], ["O", "4i", 0.3922, 0, 0.5847], ["O", "8j", 0.116, 0.2263, 0.8941]], "relaxed_in": "r²SCAN+U (U = 1 eV on V)", "starting_structure": "a calculated one from the Alexandria database"}, "values": {"conductivity_W_per_m_K": 3.6, "conductivity_by_axis_W_per_m_K": {"a": 3.0, "b": 3.5, "c": 4.6}, "principal_conductivities_W_per_m_K": [2.9, 3.5, 4.6], "isotopically_pure_conductivity_W_per_m_K": 3.6, "conductivity_in_100_nm_grains_W_per_m_K": 3.1, "conductivity_by_axis_within_one_100_nm_grain_W_per_m_K": {"a": 2.5, "b": 3.0, "c": 3.9}, "frequency_below_which_heat_is_carried_in_100_nm_grains_cm-1": {"50%": 96, "90%": 301}, "percent_of_heat_by_the_lowest_three_branches_in_100_nm_grains": 77, "lattice_thermal_diffusivity_mm2_per_s": 1.0, "isochoric_heat_capacity_MJ_per_m3_K": 3.62, "heat_carriers": {"median_free_path_nm": 12, "median_speed_km_per_s": 4.6, "median_lifetime_ps": 2.2, "percent_of_heat_capacity_that_carries_half_the_heat": 0.56}, "frequency_below_which_heat_is_carried_cm-1": {"50%": 89, "90%": 259}, "percent_of_heat_by_frequency_cm-1": {"0 to 50": 19, "50 to 100": 41, "100 to 150": 19, "150 to 200": 7, "200 to 250": 3, "250 to 300": 2, "300 to 350": 2, "350 to 400": 1, "400 to 450": 1, "over 450": 4}, "percent_of_heat_by_branch": {"1": 16, "2": 37, "3": 28, "4": 2, "5": 1, "6": 2, "7 to 39": 14}, "modes_that_carry_the_most_heat": [{"branch": 3, "at": "q = (1/5, 0, 0)", "equivalent_wavevectors": 2, "frequency_cm-1": 56, "speed_km_per_s": 8.0, "lifetime_ps": 11, "percent_of_heat": 3.8}, {"branch": 2, "at": "q = (1/5, 0, −1/9)", "equivalent_wavevectors": 2, "frequency_cm-1": 38, "speed_km_per_s": 4.6, "lifetime_ps": 24, "percent_of_heat": 3.5}, {"branch": 2, "at": "q = (1/5, 1/7, 0)", "equivalent_wavevectors": 4, "frequency_cm-1": 49, "speed_km_per_s": 4.6, "lifetime_ps": 14, "percent_of_heat": 3.5}, {"branch": 3, "at": "q = (0, 0, 1/9)", "equivalent_wavevectors": 2, "frequency_cm-1": 69, "speed_km_per_s": 8.6, "lifetime_ps": 6.4, "percent_of_heat": 3.2}, {"branch": 3, "at": "q = (0, 1/7, 0)", "equivalent_wavevectors": 2, "frequency_cm-1": 60, "speed_km_per_s": 7.3, "lifetime_ps": 7.1, "percent_of_heat": 2.7}, {"branch": 3, "at": "q = (1/5, 1/7, −1/9)", "equivalent_wavevectors": 4, "frequency_cm-1": 96, "speed_km_per_s": 8.0, "lifetime_ps": 3.6, "percent_of_heat": 2.6}, {"branch": 2, "at": "q = (0, 1/7, 0)", "equivalent_wavevectors": 2, "frequency_cm-1": 41, "speed_km_per_s": 5.0, "lifetime_ps": 14, "percent_of_heat": 2.5}, {"branch": 3, "at": "q = (1/5, 0, −1/9)", "equivalent_wavevectors": 2, "frequency_cm-1": 73, "speed_km_per_s": 8.5, "lifetime_ps": 5.0, "percent_of_heat": 2.4}], "heat_capacity_weighted_anharmonic_linewidth_percent_of_frequency": 6.5, "cubic_forces_at_classical_thermal_displacements_percent_of_harmonic": 21, "four_phonon_percent_of_heat_carrying_phonons_scattering": 10, "tunnelling_percent_of_conductivity": 26}, "ground_state": {"method": "r²SCAN+U", "program": "dft", "energy_above_hull_meV_per_atom": 51, "magnetic_order": "antiferromagnetic"}, "notes_on_the_results": {"notes": ["The direction of the lowest principal value lies 3° from the normal to b and c.", "The forces are those of the antiferromagnetic state that was calculated, at 0 K. Its spins or orbitals then have less symmetry than the crystal, so the fit averages the force constants over their domains, and misses the harmonic forces by 1.3%. Heat that the spins carry is left out, and so is their scattering of phonons. That scattering would lower the lattice's part, above all where the spins are disordered. In our test at 300 K, MnF₂, MnO and MnTe, and NiO and Fe₂O₃ with a U, came out at 0.7 to 1.4 times their measured conductivities, but Cr₂O₃ at 3.4 times.", "The conductivity would be 9% higher without four-phonon scattering, and unchanged in the relaxation-time approximation.", "Our own correction for the longest sound waves, which phono3py's mesh samples poorly, gives 12% of the conductivity.", "Tunnelling isn't calculated again for the mean values without four-phonon scattering, with one isotope of each element and in grains, but is held at 0.93 W/(m K).", "By the fitted force constants, the lowest optical mode at Γ is 170 cm⁻¹, moving the atoms mostly along a, with 86% of its kinetic energy on V (57% on V1 and 29% on V2); and the lowest mode of the waves that double the cell, at the zone-boundary point q = (1, 0, 0), is 56 cm⁻¹, moving the atoms mostly along c, with 55% of its kinetic energy on V (39% on V2 and 16% on V1) and 39% on O (19% on O3 and 10% on O1).", "At 600 K its phonons are strongly damped. Heat then also shifts their frequencies, which is left out, and can change the value by a third or more.", "A separate calculation of its harmonic spectrum, by frozen waves, found no imaginary mode at its own wavevectors.", "The remaining notes are on the crystal's structure and ground state.", "Another structure of this formula, one from the Materials Project in space group P31c, lies 8 meV per atom below the crystal."]}, "run_times": {"this_property": ["Drawing of randomly displaced supercells: 3 s on 4 vCPUs (AMD EPYC).", "r²SCAN+U single point, 58 runs (spin-polarised): from 45 s (78 atoms, 2×2×2 k-mesh) to 5.3 min (130 atoms, 2×2×2 k-mesh) on 16 vCPUs (AMD EPYC), summing to 2.1 h.", "PBEsol+U single point, 2 runs (26 atoms, 32 k-points, spin-polarised): 19 to 21 s each on 4 vCPUs (AMD EPYC).", "PBEsol+U single point, 2 runs (26 atoms, spin-polarised): 29 s (160 k-points) and 34 s (192 k-points) on 16 vCPUs (AMD EPYC).", "PBEsol+U search for the lowest filling of the orbitals (26 atoms, 12 k-points, spin-polarised, light settings): 58 s on 4 vCPUs (AMD EPYC).", "PBEsol+U relaxation (26 atoms, 80 k-points, spin-polarised, 7 steps): 27 s on 16 vCPUs (AMD EPYC).", "PBEsol+U single point with band energies, 3 runs (26 atoms, 160 k-points, spin-polarised): from 23 s (bands at 45 k-points) to 68 s (bands at 281 k-points) on 16 vCPUs (AMD EPYC), summing to 2.0 min.", "PBEsol+U DFPT permittivity and Born charges with their ground state (26 atoms, 96 k-points, 384-point k-mesh for the field's response in a reduced basis, spin-polarised): 8.7 min on 32 vCPUs (AMD EPYC).", "phono3py and FourPhonon, phonon Boltzmann transport with three-phonon scattering and randomly sampled four-phonon processes, after a fit of force constants to given forces (13 atoms, 630 three-phonon q-points): 6.5 min on 16 vCPUs (AMD EPYC).", "Together these used 41 vCPU-hours."]}}